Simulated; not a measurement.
{"formula": "Ag2CdSiTeSe3", "space_group": "Cm", "property": "point defect", "of": {"defect": "Al on Si's site"}, "method": {"name": "HSE06 supercell at one k-point, with the atoms held where r²SCAN+rVV10 left them after a search in PBEsol, and corrected for its size", "program": "VASP 6.6.1, with our DFT code for the band gap and the permittivities, and pydefect 0.10.1 for the correction"}, "notes": ["Charges from +1 to −1 were calculated, in a supercell of 48 atoms whose images lie 11.1 Å apart. There, at one mean-value k-point, away from Γ, VASP relaxed eight defect structures with PBEsol, and then, with r²SCAN+rVV10, the best at each charge that the defect held. A relaxation stops, often at its first step in the second functional, once it is predicted to gain under 4 meV more in the first or 8 meV in the second, and that gain is counted. One that runs out of steps may have up to 50 meV left. The size correction (after Kumagai and Oba) uses a static permittivity of 9.7 to 11.2 by axis.", "The remaining notes are on the crystal's structure and ground state.", "r²SCAN+rVV10 puts Cu's and Ag's filled d levels too high, so such a compound's gap is typically 0.6 to 1.1 eV too narrow, and can close."], "caution": "Some of these results are doubtful; see the notes after them.", "structure": {"cell": {"a": 8.453, "b": 8.272, "c": 7.328, "beta": 124.04}, "sites": [["Ag", "4b", 0, 0.2284, 0], ["Cd", "2a", 0.4725, 0, 0.4823], ["Si", "2a", 0.965, 0, 0.4795], ["Te", "2a", 0.3234, 0, 0.7419], ["Se", "2a", 0.8543, 0, 0.7006], ["Se", "4b", 0.3675, 0.2787, 0.2518]], "relaxed_in": "r²SCAN+rVV10", "starting_structure": "a calculated one from the Open Quantum Materials Database"}, "values": {"stable_charges": null, "transition_levels": null}, "ground_state": {"method": "r²SCAN+rVV10", "program": "our DFT code", "energy_above_hull_meV_per_atom": 62, "magnetic_order": "none"}, "notes_on_the_results": {"notes": ["VASP then ran HSE06 on two of the defect's structures and on the perfect cell, with the atoms held. Those are the states that were stable in r²SCAN or might become so, and the hybrid hasn't tested any other charge. The valence-band top is the perfect cell's highest level, moved by r²SCAN's step from its k-point to the true top, and the gap of 1.2 eV is HSE06's by our DFT code. These values leave out spin–orbit coupling, which hardly changes the ground state's gap.", "Its levels in HSE06 aren't settled, since not every run finished soundly.", "Counting from the valence-band top, the study from r²SCAN+rVV10's energies, in the same gap, has (0/−1) at 0.05 eV.", "These further numbers aren't settled. HSE06 has only a state at a charge of −1, and so no level."], "on_the_method": {"known_error": "Only two deep acceptors' levels were checked, which were 0.06 and 0.13 eV deeper than measured."}}, "run_times": {"this_property": ["Our DFT code, r²SCAN single point, 2 runs (8 atoms): 11 s (45 k-points) and 22 s (180 k-points) on 4 vCPUs (AMD EPYC).", "Our DFT code, r²SCAN single point with band energies (8 atoms, 120 k-points, bands at 195 k-points): 22 s on 16 vCPUs (AMD EPYC).", "Our DFT code, r²SCAN single point with band energies, 2 runs (8 atoms, 120 k-points, bands at 15 k-points): 28 to 32 s each on 4 vCPUs (Intel Xeon).", "Our DFT code, HSE06 single point with band energies (8 atoms, 75 k-points, bands at 1 k-point): 80 s on 16 vCPUs (AMD EPYC).", "Our DFT code, r²SCAN single point with band energies (8 atoms, 100 k-points, bands at 4 k-points): 17 s on 4 vCPUs (AMD EPYC).", "Our DFT code, r²SCAN DFPT Γ-point phonons, permittivity and Born charges with their ground state (8 atoms, 180 k-points, further k-points of its own for the field's response): 2.6 min on 16 vCPUs (AMD EPYC).", "pydefect, finite-size charge corrections, 15 runs: 2 to 3 s each on 4 vCPUs (AMD EPYC), summing to 34 s.", "Its runs, timed or not, include those on the perfect crystal, and the semilocal search for the defect's structures."]}}